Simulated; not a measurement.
{"formula": "Sc2CrSi2", "space_group": "C2/m", "property": "Bader charges", "method": {"name": "r²SCAN, with Bader's analysis of the density", "program": "our DFT code", "known_error": "In our tests on over 100 crystals, our DFT code's and VASP's mean charges of an element differed by 0.01 e in the median, and by about 0.3 e at most, in perchlorates, where our DFT code's match a calculation with all the electrons."}, "notes": ["Sites are numbered by element in the order of the structure's list, and are given only where an element's atoms differ by 0.05 e or more.", "A Bader charge is not an oxidation state: in a salt it's usually smaller, and in an alloy it also counts how the atoms share the space.", "Our own script averages the atoms' charges, and gives any maximum of the density on a bond between two like atoms of a non-metal or metalloid to those atoms.", "Electrons between the atoms, as in an electride, count as an atom's unless the density has a maximum there.", "The remaining notes are on the crystal's structure and ground state.", "r²SCAN puts the magnetic metals Cr, Fe and Co too low in energy beside many of their compounds, so one that has been made can seem unstable, most of all where that element is among its competing phases.", "r²SCAN can give a metal moments that are too large, or that the real one lacks, and can choose the wrong order."], "values": {"mean_charges_e": {"Sc": 1.49, "Cr": 0.19, "Si": -1.59}, "charges_of_unlike_sites_e": {"Si1": -1.44, "Si2": -1.73}, "mean_basin_volumes_Å3": {"Sc": 12.1, "Cr": 15.0, "Si": 24.3}}, "structure": {"cell": {"a": 10.463, "b": 3.996, "c": 9.534, "beta": 118.34}, "sites": [["Sc", "4i", 0.0077, 0, 0.1786], ["Sc", "4i", 0.1856, 0, 0.6052], ["Cr", "4i", 0.2756, 0, 0.1266], ["Si", "4i", 0.3701, 0, 0.9329], ["Si", "4i", 0.4861, 0, 0.6176]], "relaxed_in": "r²SCAN", "starting_structure": "a calculated one from the Alexandria database"}, "ground_state": {"method": "r²SCAN", "program": "our DFT code", "energy_above_hull_meV_per_atom": 40, "magnetic_order": "antiferromagnetic"}, "run_times": {"this_property": ["Our DFT code, r²SCAN single point with Bader charges (10 atoms, 540 k-points, spin-polarised): 82 s on 16 vCPUs (Intel Xeon)."]}}